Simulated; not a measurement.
{"series": "Loss of NH3 from Al(NH3)Z3 as a neutral molecule, in the gas", "what_changes": "the ligand Z, which stays", "about": "These values are gathered from the members' own records, and the series may have further members that aren't given here. A pair of members is compared in the methods that have both. The methods disagree on it if two put it in opposite orders, each by more than any stated margin, and it's otherwise too close to tell if one is within that margin. Signs are counted likewise. A percentage is null where the mean size is within the margin. Agreement between methods doesn't show that they're right.", "quantities": [{"quantity": "the reaction's enthalpy at 298 K, in kJ/mol", "methods_and_checks": ["Single points, in Gaussian bases, on PBE0-D3(BJ) structures, with shared vibrational and spin–orbit terms. CCSD(T) is in a triple-zeta basis, with MP2's correction to quadruple zeta. A member may never have been made. The check that follows covers only the members that are marked as within it. On 25 measured binding enthalpies of neutral ligands (mostly CO on transition metals, and amines and ethers on group 13), ωB97M-V is off by a mean of 13 kJ/mol (12%), and misses the marks that were set beforehand."], "members": [{"member": "AlH3(NH3) (Z = H)", "note": "It's within the check.", "ωB97M-V": 112.7, "PBE0-D3(BJ)": 117.7, "r²SCAN-D4": 120.1, "ωB97M(2)": 112.9, "CCSD(T)": 113.0}, {"member": "AlMe3(NH3) (Z = Me)", "note": "It's within the check.", "ωB97M-V": 95.9, "PBE0-D3(BJ)": 98.3, "r²SCAN-D4": 100.1, "ωB97M(2)": 96.3, "CCSD(T)": 98.1}, {"member": "AlEt3(NH3) (Z = Et)", "note": "It's within the check.", "ωB97M-V": 98.4, "PBE0-D3(BJ)": 100.8, "r²SCAN-D4": 101.5, "ωB97M(2)": 98.0, "CCSD(T)": 100.1}, {"member": "AlF3(NH3) (Z = F)", "note": "It's within the check.", "ωB97M-V": 164.1, "PBE0-D3(BJ)": 167.0, "r²SCAN-D4": 168.8, "ωB97M(2)": 163.8, "CCSD(T)": 162.9}, {"member": "AlCl3(NH3) (Z = Cl)", "note": "It's within the check.", "ωB97M-V": 154.6, "PBE0-D3(BJ)": 157.8, "r²SCAN-D4": 157.4, "ωB97M(2)": 155.3, "CCSD(T)": 153.7}, {"member": "AlBr3(NH3) (Z = Br)", "note": "It's within the check.", "ωB97M-V": 150.5, "PBE0-D3(BJ)": 152.6, "r²SCAN-D4": 151.4, "ωB97M(2)": 151.1, "CCSD(T)": 151.0}], "agreement": {"margin": 4.0, "all methods": {"on_each_member's_sign": {"agree": 6, "disagree": 0}, "on_each_pair's_order": {"agree": 13, "disagree": 0, "too_close_to_tell": 2}}, "PBE0-D3(BJ) against ωB97M-V": {"on_each_member's_sign": {"agree": 6, "disagree": 0}, "on_each_pair's_order": {"agree": 14, "disagree": 0, "too_close_to_tell": 1}, "mean_difference": 3.0, "mean_absolute_difference_as_percent_of_the_mean_size": 2.3, "mean_absolute_difference_in_changes_between_members_as_percent_of_their_mean_size": 3.2}, "r²SCAN-D4 against ωB97M-V": {"on_each_member's_sign": {"agree": 6, "disagree": 0}, "on_each_pair's_order": {"agree": 14, "disagree": 0, "too_close_to_tell": 1}, "mean_difference": 3.85, "mean_absolute_difference_as_percent_of_the_mean_size": 3.0, "mean_absolute_difference_in_changes_between_members_as_percent_of_their_mean_size": 7.2}, "ωB97M(2) against ωB97M-V": {"on_each_member's_sign": {"agree": 6, "disagree": 0}, "on_each_pair's_order": {"agree": 14, "disagree": 0, "too_close_to_tell": 1}, "mean_difference": 0.2, "mean_absolute_difference_as_percent_of_the_mean_size": 0.3, "mean_absolute_difference_in_changes_between_members_as_percent_of_their_mean_size": 1.5}, "CCSD(T) against ωB97M-V": {"on_each_member's_sign": {"agree": 6, "disagree": 0}, "on_each_pair's_order": {"agree": 13, "disagree": 0, "too_close_to_tell": 2}, "mean_difference": 0.433, "mean_absolute_difference_as_percent_of_the_mean_size": 0.9, "mean_absolute_difference_in_changes_between_members_as_percent_of_their_mean_size": 4.6}}}, {"quantity": "the length of the bond that breaks, in Å", "methods_and_checks": ["Relaxed in PBE0-D3(BJ), in the DFT code. On 33 measured gas-phase bond lengths, PBE0-D3(BJ) is off by a mean of 0.009 Å (0.5%), and passes the marks that were set beforehand."], "members": [{"member": "AlH3(NH3) (Z = H)", "PBE0-D3(BJ)": 2.06}, {"member": "AlMe3(NH3) (Z = Me)", "PBE0-D3(BJ)": 2.078}, {"member": "AlEt3(NH3) (Z = Et)", "PBE0-D3(BJ)": 2.071}, {"member": "AlF3(NH3) (Z = F)", "PBE0-D3(BJ)": 1.994}, {"member": "AlCl3(NH3) (Z = Cl)", "PBE0-D3(BJ)": 1.994}, {"member": "AlBr3(NH3) (Z = Br)", "PBE0-D3(BJ)": 1.997}]}]}